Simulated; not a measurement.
{"fragment": "SiH2Cl2", "formula": "SiH2Cl2", "covered_by": "N(CH3)2*, 6 in the cell, or 3.9 a nm²", "face": "TaSi₂(10-12)", "about": "Part of a network of reactions for the thermal atomic layer deposition of TaSi2 on itself. The slab was cut from the crystal at rev-vdW-DF2's lattice (a = 4.800, c = 6.586 Å), and is 7.6 Å thick, with its lowest 52% of atoms held and Si outermost. In rev-vdW-DF2 it had the lowest surface energy of 24 endings of 6 low-index faces that aren't polar, each in its smallest cell, at chemical potentials midway between those of the film's equilibria with its two neighbouring solids. In rev-vdW-DF2's tests of this slab with Cl, CO and an adatom, a finer k-mesh than the energies' moved an energy of adsorption by up to 0.009 eV (0.6%), a wider cell (where the site was the same) by 0.01 eV (0.7%), and more held layers by 0.06 eV (3.8%), where the percentages are of those energies' mean size.", "method": "Plane-wave PAW DFT in our DFT code. rev-vdW-DF2 made the structures and vibrations, from starts that learned potentials proposed, and r²SCAN+rVV10, optB88-vdW and RPBE are single points on those structures. optB88-vdW is close kin to rev-vdW-DF2, so their agreement shows little. RPBE has no dispersion, so it binds large fragments too weakly, to the slab and to each other. A star marks what is adsorbed. Energies are electronic, with no zero-point energy unless they say so. PET-MAD ran with D3 dispersion. The slab is Ta27Si60, with its lowest 45 atoms held, in a cell of 1.53 nm² by 27.5 Å, with a dipole correction. Its k-mesh is 2×2 shifted for structures and 3×3 shifted for energies, which are extrapolated from a Gaussian smearing of 0.2 eV. Each energy had a search for lower electronic states. rev-vdW-DF2's also tested for a magnet, and the other methods have spin only where it found one. In a bond or a structure the slab's atoms are marked (s) and the layer's (l), and z is from the slab's highest atom under the layer alone. Atoms count as bonded within 1.22 times the sum of their covalent radii plus 0.1 Å, and hollows of different stacking aren't told apart. Wavenumbers are with the slab held still, so by the reduced mass the stretch of a bond to one of its atoms is too low, by up to about half where that atom is much the lighter. The layer is held still too, so the stretch of a heavy atom's bond to one of its light atoms can be several times too low. The layer's copies are spectators, and whatever the equation names is added to them. Every structure has that same count, which stay whole on the slab but are arranged anew, and its energy is taken against the layer alone, as its own search arranged it, which needn't be the lowest way. What is added can squeeze the spectators into the rest of a small cell, which can cost more than on a wide face at this coverage. Only a metal atom that is added, bare or in a complex, may bond to spectators, and not if one of its ligands is their like. Any other bond to one counts as another species, and so as another step. Whether such a layer would form, or last at a process's temperature, isn't tested here.", "the_layer_alone_in_rev-vdW-DF2": {"copies_by_their_bonds": {"N to 1 Si and 1 Ta": 3, "N to 1 Si": 3}}, "known_errors": ["Against 9 binding energies of H, O and small molecules on Ru, Rh and Ir, derived from measurements, the mean absolute error was 0.33 eV (29% of the mean size) in rev-vdW-DF2, 0.49 (43%) in r²SCAN+rVV10, 0.33 (29%) in optB88-vdW and 0.29 (25%) in RPBE. In rev-vdW-DF2, all of them were too strong. RPBE's error is mostly that of NH₃ and two alkanes, which it binds too weakly or not at all. In rev-vdW-DF2, 7 differences between them of over 0.2 eV (0.61 on average) were 25% off, and 100% had the right sign. So rev-vdW-DF2 missed our pass mark (0.2 eV and 25%, with differences under 50% off and 85% right in sign). Trends between faces are barely tested. No measured case had a halogen, a precursor or a large ligand, or was on Mo or a compound.", "That check is of clean faces. Among spectators only two values were checked, water's binding among O on Ru and CO's barrier to burning among O on Rh (with 0.44 of a layer, against the measured 0.5), and the mean absolute error was 0.18 eV (20% of the mean size) in rev-vdW-DF2, 0.33 (37%) in r²SCAN+rVV10, 0.18 (21%) in optB88-vdW and 0.27 (30%) in RPBE. These are too few for a pass.", "A lower arrangement may exist. A fragment that is no step's reactant has seldom had such a start.", "Of 161 random states and tops on covered faces, a search twice as long from another seed found one lower by over 0.1 eV for 29 (18%), by 1.12 eV at most, and only a higher one for 25. It found one for 1 of the 2 that had none.", "In 14 random cases with no spin in the narrower cells, VASP's r²SCAN+rVV10 gave the saddles' heights over their two ends within 0.008 eV of this program's on average (1.0% of their mean size), and 0.04 eV at worst."], "search": "The learned potential PET-MAD relaxed 56 starts, and then 32 changes to the lowest. The starts brought the free molecule down onto the layer or into a hole in it, or took its poses from the clean face, so a lower form may lie behind a barrier. Some were set aside, as it broke up (7 starts); one of the slab's atoms left its site (1 start). Another learned potential relaxed the lowest again. DFT relaxed 5 of the proposed structures.", "reaction": "SiH2Cl2(g) → SiH2Cl2*", "its_energy_eV": {"covered": {"rev-vdW-DF2": -0.36, "r²SCAN+rVV10": -0.38, "optB88-vdW": -0.48, "RPBE": 0.21, "range": "0.69 eV, 193% of their mean size (0.12 eV without RPBE)", "signs": "differ, but only by RPBE's"}, "clean": {"rev-vdW-DF2": -0.88, "r²SCAN+rVV10": -0.91, "optB88-vdW": -0.73, "RPBE": 0.03}}, "rise_from_the_clean_face_eV": {"rev-vdW-DF2": 0.52, "r²SCAN+rVV10": 0.53, "optB88-vdW": 0.25, "RPBE": 0.19, "range": "0.34 eV, 91% of their mean size (0.28 eV without RPBE)", "signs": "agree"}, "entrance": {"about": "A rough estimate of what it costs to get through the layer. PET-MAD pressed the molecule through the layer onto the slab and lifted it off in several ways, and DFT relaxed only the highest point of the lowest one or two, with the height of its centre held and springs that keep its bonds from stretching far, which can raise it. A point whose layer then moved by over 0.8 Å is passed over, so the easiest way in may be lower. It lay 2.0 Å from the slab. That is no saddle, it includes any rearranging of the layer, and the factor has no entropy.", "above_the_free_molecule_eV": {"rev-vdW-DF2": 0.4, "r²SCAN+rVV10": 0.37, "optB88-vdW": 0.38, "RPBE": 2.06, "range": "1.69 eV, 211% of their mean size (0.03 eV without RPBE)", "signs": "agree"}, "°C": [200, 300, 400], "log10_Boltzmann_factor": {"rev-vdW-DF2": [-4.2, -3.5, -3.0], "r²SCAN+rVV10": [-3.9, -3.2, -2.7], "optB88-vdW": [-4.0, -3.3, -2.8], "RPBE": [-21.9, -18.1, -15.4], "range": [18.0, 14.9, 12.7], "range_without_RPBE": [0.3, 0.3, 0.3]}}, "in_rev-vdW-DF2": {"bonded": "it lies clear of the slab", "bonded_on_the_clean_face": "Si to 1 Si and 2 Ta; H to 1 Ta (×2)", "bonds_to_the_slab_Å": "none, and the nearest contact is 3.52 Å", "own_bonds_Å": {"Cl1–Si2": 2.06, "Si2–H3": 1.48, "Si2–H4": 1.48, "Si2–Cl5": 2.06}, "bader_charge_e": -0.01, "bader_charges_e": {"Cl1": -0.75, "Si2": 2.74, "H3": -0.63, "H4": -0.62, "Cl5": -0.74}, "work_function_eV": {"the_layer_alone": 3.4, "with_it": 3.66}, "wavenumbers_cm-1": "16 32 36 42 50 91 179 495 549 584 701 836 905 2190 2214", "to_the_nearest_spectators_Å": ["Si2–H(l) 2.90", "H3–H(l) 2.96", "Cl1–H(l) 3.09"], "structure_Å": "Cl1 0.00 0.00 5.22; Si2 0.83 -1.57 4.16; H3 -0.17 -2.66 4.12; H4 1.23 -1.08 2.82; Cl5 2.50 -2.24 5.15; H(l) 1.09 -3.58 2.09; H(l) -1.68 -4.88 2.88; H(l) -0.58 1.31 2.48"}, "notes": ["SiH2Cl2* is bound differently on the clean face (Si to 1 Si and 2 Ta; H to 1 Ta (×2)), so the two faces' values are of unlike states."], "doubts": ["Some of these results are doubtful; see the notes after them."], "notes_on_the_results": {"doubts": ["In rev-vdW-DF2 1 of 5 starts of SiH2Cl2* didn't stay as they were. The lowest of those became SiHCl2* + H*, 0.08 eV below the given state, which may be short-lived.", "On PET-MAD 7 of 56 starts of SiH2Cl2* broke up, so it may split where it reaches the slab, as most of those starts put it in a ready hole in the layer. Its state is only the lowest that stayed whole.", "In rev-vdW-DF2 2 of 4 starts of SiH2Cl2* on the clean face didn't stay as they were. The lowest of those became SiHCl2* + H*, 0.06 eV above the given state, which may be short-lived."]}, "run_times": ["a search for a fragment's layers with the learned potential PET-MAD (195 atoms): 5,855 s on 16 vCPUs (Intel Xeon).", "anneals by molecular dynamics, and relaxations with a learned potential, and not DFT (141 atoms): 106 s on one shared H100.", "relaxations with a learned potential, and not DFT, 2 runs (141 to 146 atoms): 1 to 3 s each on one shared H100.", "rev-vdW-DF2 relaxation of a slab in our DFT code, 9 runs (141 to 146 atoms): 194 to 1,078 s each on 16 vCPUs (AMD EPYC, Intel Xeon).", "rev-vdW-DF2 single point on a slab in our DFT code, with a search for lower electronic states, 6 runs (141 to 146 atoms): 39 to 1,378 s each on 16 vCPUs (AMD EPYC, Intel Xeon).", "a search for a fragment's poses with the learned potential PET-MAD (92 atoms): 640 s on 16 vCPUs (AMD EPYC).", "a search for a fragment's poses among spectators with the learned potential PET-MAD (146 atoms): 1,229 s on 16 vCPUs (AMD EPYC).", "r²SCAN+rVV10 single point on a slab in our DFT code, with a search for lower electronic states, 4 runs (141 to 146 atoms): 226 to 584 s each on 16 vCPUs (AMD EPYC, Intel Xeon).", "optB88-vdW single point on a slab in our DFT code, with a search for lower electronic states, 4 runs (141 to 146 atoms): 87 to 116 s each on 16 vCPUs (AMD EPYC, Intel Xeon).", "RPBE single point on a slab in our DFT code, with a search for lower electronic states, 4 runs (141 to 146 atoms): 81 to 248 s each on 16 vCPUs (AMD EPYC, Intel Xeon).", "rev-vdW-DF2 force constants of an adsorbate by finite differences in our DFT code (146 atoms): 723 s on 16 vCPUs (AMD EPYC).", "rev-vdW-DF2 relaxation with a molecule's height held in our DFT code, with the learned potential PET-MAD choosing the steps (146 atoms): 225 s on 16 vCPUs (Intel Xeon)."]}